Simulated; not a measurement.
{"formula": "Gd3Au3Bi4", "space_group": "I-43d", "property": "a calculation that gave no result", "of": {"calculation": "the dielectric response"}, "method": {"name": "the dielectric response, for the crystal as relaxed in r²SCAN+rVV10", "program": "dft"}, "notes": ["Perturbation theory here doesn't take r²SCAN+rVV10 with spin. So this calculation moves atoms for the vibrations and the Born charges, and takes the electronic permittivity from HSE06, or failing that from PBEsol. It also repeats the whole in PBEsol, for comparison.", "The remaining notes are on the crystal's structure and ground state.", "The ground state's band edges weren't searched for again with spin–orbit coupling, so its gap with that may be too wide. The ground state's two gaps alone don't show whether spin–orbit coupling has inverted the bands.", "Without spin–orbit coupling, the gap in r²SCAN+rVV10 of a compound of Pb, Bi or Po can be far wider than the real one, as it is in PbTe and Bi₂Te₃.", "With spin–orbit coupling a gap in r²SCAN+rVV10 is usually too narrow, unless the bands are inverted, so it needn't be nearer the real one than the gap without.", "r²SCAN+rVV10 can choose the wrong magnetic order, or give one to a crystal that really has none."], "structure": {"cell": {"a": 10.1}, "sites": [["Gd", "12a", 0.375, 0, 0.25], ["Au", "12b", 0.875, 0, 0.25], ["Bi", "16c", 0.0901, 0.0901, 0.0901]], "relaxed_in": "r²SCAN+rVV10", "starting_structure": "a calculated one from the Open Quantum Materials Database"}, "ground_state": {"method": "r²SCAN+rVV10", "program": "dft", "energy_above_hull_meV_per_atom": 0, "magnetic_order": "antiferromagnetic"}, "notes_on_the_results": {"notes": ["It was stopped before it finished."]}, "run_times": {"this_calculation": ["r²SCAN+rVV10 finite-difference Γ-point phonons with their ground state, unfinished (40 atoms, 54 k-points, spin-polarised): 15 h on 16 vCPUs (Intel Xeon)."]}}